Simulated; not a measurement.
{"formula": "K3YF6", "space_group": "P2_1/c", "property": "relaxed structure and ground state", "method": {"name": "r²SCANh", "program": "dft", "in_general": "The crystal is relaxed with density functional theory in a plane-wave PAW code, using r²SCANh, a hybrid of r²SCAN with a tenth of exact exchange, with spin. DFT starts from a learned potential's guess (PET-MAD or PET-OMat) where that lies near the starting structure, and from the starting structure too where the guess goes far. A few collinear magnetic orders are tried wherever a moment survives, and the relaxation keeps the starting symmetry unless such an order lowers it. All this is at 0 K, for perfectly ordered crystals, without zero-point energy, spin–orbit coupling, a Hubbard U or long-range dispersion forces. Here r²SCAN relaxes each crystal first and searches its magnetic orders. r²SCANh then relaxes it again on a coarser k-mesh, and its energy is corrected to the usual mesh by the change that r²SCAN shows between the two. That leaves an error of about 2 meV per atom in an insulator, and up to 20 in a metal. Where both functionals give a crystal no moments and a gap of over 0.15 eV, and r²SCAN shows that the coarser mesh displaces its structure, that is corrected in the same way."}, "values": {"volume_Å3_per_atom": 18.43, "density_g_per_cm3": 2.89, "formation_energy_eV_per_atom": -3.607, "band_gap_eV": 8.43, "least_direct_gap_eV": 8.53, "magnetic_order": "none"}, "structure": {"cell": {"a": 6.285, "b": 6.558, "c": 10.807, "beta": 124.18}, "sites": [["K", "2a", 0, 0, 0], ["K", "4e", 0.2225, 0.0552, 0.7427], ["Y", "2d", 0.5, 0, 0.5], ["F", "4e", 0.1708, 0.1788, 0.4494], ["F", "4e", 0.2507, 0.733, 0.4226], ["F", "4e", 0.3967, 0.064, 0.2755]], "relaxed_in": "r²SCANh", "starting_structure": "a calculated one from the Materials Project", "before_relaxation": {"space_group": "P2_1/c", "cell": {"a": 6.282, "b": 6.567, "c": 10.779, "beta": 124.17}, "sites": [["K", "2a", 0, 0, 0], ["K", "4e", 0.2237, 0.0563, 0.7431], ["Y", "2d", 0.5, 0, 0.5], ["F", "4e", 0.1695, 0.1776, 0.4501], ["F", "4e", 0.252, 0.7318, 0.4235], ["F", "4e", 0.3944, 0.0634, 0.2741]]}}, "notes_on_the_results": {"notes": ["Relaxed K₃YF₆: space group P2_1/c, 20 atoms in the primitive cell, 18.43 Å³ per atom, 2.89 g/cm³", "Neighbours: K1 has 6 F (2 at 2.56, 2 at 2.63 and 2 at 2.65 Å) [KF₆ octahedron, angles 82 to 98°]. K2 has 8 F at 2.63 to 3.46 Å [1 more F at 3.86 Å]. Y has 6 F (2 at 2.16, 2 at 2.17 and 2 at 2.18 Å) [YF₆ octahedron]. F1 has 1 Y at 2.16 Å and 4 K (2 at 2.56 to 2.65 and 2 at 2.99 to 3.11 Å). F2 has 1 Y at 2.18 Å and 4 K (3 at 2.64 to 2.83 and 1 at 3.46 Å). F3 has 1 Y at 2.17 Å and 3 K (2 at 2.63 and 1 at 2.67 Å). The shortest K–K distance is 3.64 Å and K–Y 3.72 Å.", "Formation energy: −3.607 eV per atom, from bcc K (space group Im-3m), hcp Y (space group P6_3/mmc, ferromagnetic in the lowest state that our search found in r²SCANh, unlike the real metal; the moments lower it by about 75 meV per atom) and F₂ molecules.", "Magnetism: no moments.", "r²SCAN had relaxed the crystal to 18.48 Å³ per atom.", "Band gap (r²SCANh): 8.43 eV, indirect, from the zone-boundary point k = (0.5, 0, 0) to Γ. The least direct gap is 8.53 eV, at Γ. On this structure r²SCAN's gap is 7.43 eV, and its least direct gap is 7.52 eV. Here k is in the reciprocal axes of the conventional cell."]}, "run_times": {"this_calculation": ["r²SCAN single point, 2 runs (20 atoms): 5 s (8 k-points) and 13 s (24 k-points, spin-polarised) on 4 vCPUs (AMD EPYC).", "r²SCAN single point, 2 runs (20 atoms, 96 k-points): 6 to 7 s each on 16 vCPUs (AMD EPYC).", "r²SCAN relaxation (20 atoms, 24 k-points, 4 steps): 4 s on 16 vCPUs (AMD EPYC).", "r²SCANh relaxation (20 atoms, 8 k-points, 4 steps): 17 s on 16 vCPUs (AMD EPYC).", "r²SCAN single point with band energies, 2 runs (20 atoms, 24 k-points): 5 s (bands at 34 k-points) and 8 s (bands at 85 k-points) on 16 vCPUs (AMD EPYC).", "r²SCANh single point with band energies (20 atoms, 18 k-points, bands at 2 k-points): 16 s on 16 vCPUs (AMD EPYC).", "Together these used 18 vCPU-minutes."]}}